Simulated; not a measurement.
{"formula": "MnFeTe2", "space_group": "P-4m2", "property": "effective masses", "method": {"name": "r²SCAN+rVV10 without spin–orbit coupling or phonons, as the bare bands' conductivity masses, averaged over each edge's carriers at 300 K", "program": "The DFT code and BoltzTraP2 26.3.1"}, "notes": ["A carrier's mass is the harmonic mean over directions.", "The distance to the next band is the least at one k-point, among the states within 0.1 eV of the edge.", "The masses are averaged over magnetic domains.", "Spin–orbit coupling on its heavy atoms can change the masses markedly.", "The moments are held in their order, which a real crystal may have lost at 300 K. Another order, even of nearly the same energy, can halve or double a heavy mass.", "The remaining notes are on the crystal's structure and ground state.", "r²SCAN's large moments can open a gap in a chalcogenide or pnictide of Fe, Co or Ni that is really a metal, as FeSe is, though a real gap may also be over twice as wide.", "r²SCAN+rVV10 can choose the wrong magnetic order, or give one to a crystal that really has none."], "caution": "Some of these results are doubtful; see the notes after them.", "structure": {"cell": {"a": 4.12, "c": 6.298}, "sites": [["Mn", "1a", 0, 0, 0], ["Fe", "1b", 0.5, 0.5, 0], ["Te", "2g", 0, 0.5, 0.2716]], "relaxed_in": "r²SCAN+rVV10", "starting_structure": "a calculated one from the Alexandria database"}, "values": {"electron_mass_mₑ": 4.3, "electron_masses_by_direction_mₑ": {"in the ab plane": 3.3, "along c": 11}, "electron_density_of_states_mass_mₑ": 5.4, "effective_density_of_conduction_states_at_300_K_per_cm3": 3.1e+20, "distance_to_the_next_conduction_band_of_its_spin_eV": 0.01, "hole_mass_mₑ": 3.0, "hole_masses_by_direction_mₑ": {"in the ab plane": 2.2, "along c": 8.3}, "hole_density_of_states_mass_mₑ": 6.9, "effective_density_of_valence_states_at_300_K_per_cm3": 4.5e+20, "distance_to_the_next_valence_band_of_its_spin_eV": 0.01}, "ground_state": {"method": "r²SCAN+rVV10", "program": "dft", "energy_above_hull_meV_per_atom": 71, "magnetic_order": "antiferromagnetic", "kind_of_order_is_decided_in_this_method": false}, "notes_on_the_results": {"notes": ["The gap of these bands, 0.64 eV, is well under HSE06's, 1.60, but HSE06 can overstate the gaps of such compounds, so either may be the nearer.", "The magnetic cell is twice as large as the crystal's primitive cell. That folds the bands, so the next band can be the same one, brought from another wavevector.", "The remaining notes are on the crystal's structure and ground state.", "The magnetic order is undecided, since the states that were compared may fill their orbitals differently.", "In its magnetic order, a distortion strains the crystal by up to 2.7%, which is averaged out in the structure that is given."], "on_the_method": {"known_error": "We have no test on magnets or on bands as narrow as its electrons', whose masses depend strongly on the functional, and whose real carriers often hop as small polarons."}}, "run_times": {"this_property": ["r²SCAN+rVV10 single point with band energies, 6 runs (8 atoms, 256 k-points, spin-polarised): from 7 s (bands at 1 k-point) to 52 s (bands at 320 k-points) on 16 vCPUs (AMD EPYC), summing to 3.2 min.", "BoltzTraP2, band interpolation and Boltzmann transport (8 atoms, 10 bands, 548 irreducible k-points): 9 s on 4 vCPUs (AMD EPYC).", "Together these used 52 vCPU-minutes."]}}